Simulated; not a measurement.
{"formula": "ZnSnP2", "space_group": "I-42d", "property": "a calculation that gave no result", "of": {"calculation": "the electrons' response", "settings": {"functional": "hse06"}}, "method": {"name": "the electrons' response in HSE06, for the crystal as relaxed in r²SCAN", "program": "dft"}, "notes": ["The remaining notes are on the crystal's structure and ground state.", "The gap in r²SCAN is typically 20 to 30% too narrow, by our tests."], "structure": {"cell": {"a": 5.651, "c": 11.324}, "sites": [["Zn", "4a", 0, 0, 0], ["Sn", "4b", 0, 0, 0.5], ["P", "8d", 0.2283, 0.25, 0.125]], "relaxed_in": "r²SCAN", "starting_structure": "a calculated one from the Materials Project"}, "ground_state": {"method": "r²SCAN", "program": "dft", "energy_above_hull_meV_per_atom": 0, "magnetic_order": "none"}, "notes_on_the_results": {"notes": ["It was stopped before it finished."]}, "run_times": {"this_calculation": ["HSE06 single point (8 atoms, 75 k-points): 45 s on 16 vCPUs (Intel Xeon).", "HSE06 DFPT permittivity and Born charges with their ground state (8 atoms, 75 k-points): 8.4 min on 16 vCPUs (AMD EPYC).", "HSE06 DFPT permittivity and Born charges with their ground state, unfinished (8 atoms, 6×6×6 k-mesh): 5.0 h on 16 vCPUs (AMD EPYC).", "Together these used 82 vCPU-hours."]}}